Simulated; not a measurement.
{"step": "chd* → cyclo[CH2CHCHCHCHCH]* + H*", "abbreviations": {"chd": "1,3-cyclohexadiene, C6H8"}, "face": "TiSi(210)", "about": "Part of a network of reactions for the thermal atomic layer deposition of TiSi on itself. The slab was cut from the crystal at rev-vdW-DF2's lattice (a = 6.520, b = 3.632, c = 4.994 Å), and is 8.2 Å thick, with its lowest 56% of atoms held and Si outermost. In rev-vdW-DF2 it had the lowest surface energy of 38 endings of 9 low-index faces that aren't polar, each in its smallest cell, at chemical potentials midway between those of the film's equilibria with its two neighbouring solids. In rev-vdW-DF2's tests of this slab with Cl, CO and an adatom, a finer k-mesh than the energies' moved an energy of adsorption by up to 0.005 eV (0.3%), a wider cell (where the site was the same) by 0.006 eV (0.4%), and more held layers by 0.03 eV (1.6%), where the percentages are of those energies' mean size.", "method": "Plane-wave PAW DFT in our DFT code. rev-vdW-DF2 made the structures and vibrations, from starts that learned potentials proposed, and r²SCAN+rVV10, optB88-vdW and RPBE are single points on those structures. optB88-vdW is close kin to rev-vdW-DF2, so their agreement shows little, and RPBE has no dispersion, so it binds large fragments too weakly. A star marks what is adsorbed. Each fragment is alone in its cell on a clean face, where a film that grows is crowded and rough. Energies are electronic, with no zero-point energy unless they say so. The slab is Ti32Si32, with its lowest 36 atoms held, in a cell of 0.97 nm² by 25 Å, with a dipole correction. Its k-mesh is 2×2 shifted for structures and 3×3 shifted for energies, which are extrapolated from a Gaussian smearing of 0.2 eV. Each energy had a search for lower electronic states. rev-vdW-DF2's also tested for a magnet, and the other methods have spin only where it found one. Wavenumbers are with the slab held still, so by the reduced mass the stretch of a bond to one of its atoms is too low, by up to about half where that atom is much the lighter. Reactants and products are each at their lowest found, and apart, from runs that aren't among those timed here. Free molecules and solids were relaxed in rev-vdW-DF2 too, in cells and meshes of their own, and each method has one cutoff for them and the slab. Atoms count as bonded within 1.22 times the sum of their covalent radii plus 0.1 Å, and hollows of different stacking aren't told apart.", "search": "The learned potential PET-MAD began 18 scans and 40 guesses with the bonds half made, and refined the lowest, which it also tried at 24 other places. Another learned potential climbed from 32 copies of the lowest tops. DFT tried 3 of the lowest paths, and a lower one may exist. Moves between sites and conformers are taken to be faster than the step. One calculator jumped between all these structures, which is the likely cause of any warning on its trajectory's energy.", "known_errors": ["Against 15 barriers of small molecules on Ru, Rh, Ir and NiAl, derived from measurements (three are those of functionals that match molecular beams, one of them RPBE), the mean absolute error was 0.41 eV (46% of the mean size) in rev-vdW-DF2, 0.50 (55%) in r²SCAN+rVV10, 0.35 (39%) in optB88-vdW and 0.16 (18%) in RPBE. On average rev-vdW-DF2 put the 7 from the gas 0.56 eV (77%) too low, the 5 splittings on the surface 0.29 eV (31%) too low and the 3 recombinations 0.28 eV (22%) too high. In rev-vdW-DF2, 29 differences between them of over 0.2 eV (0.87 on average) were 58% off, and 86% had the right sign. So rev-vdW-DF2 missed our pass mark (0.2 eV and 25%, with differences under 50% off and 85% right in sign). RPBE met it. Trends between faces are barely tested. No measured case had a halogen, a precursor or a large ligand, or was on Mo or a silicide.", "A random 162 steps were searched again on PET-MAD alone, about three times as hard and from another seed. In rev-vdW-DF2 its top was over 0.1 eV lower (about 14% of a typical barrier) in 24, and that much higher in 11. Only 10 of the lower ones were converged saddles that lead to the products, and those were at most 0.5 eV lower.", "As a test of the program alone, VASP made r²SCAN+rVV10 single points on the same structures for 1099 steps of smaller fragments without spin. Its barriers differed from our DFT code's by a mean 0.004 eV (0.6% of their mean size), and by at most 0.03."], "outcome": "The top is a saddle that was converged on DFT's forces, with a negative curvature along its mode. DFT relaxations from its two sides gave the structures before and after it. Those could stop at 0.05 eV/Å, so either may be a shelf and no true minimum.", "top_above_the_reactants_eV": {"rev-vdW-DF2": 0.56, "r²SCAN+rVV10": 0.64, "optB88-vdW": 0.64, "RPBE": 0.77, "range": "0.21 eV, 32% of their mean size (0.08 eV without RPBE)"}, "top_above_the_free_molecule_eV": {"rev-vdW-DF2": -0.67, "r²SCAN+rVV10": -0.61, "optB88-vdW": -0.54, "RPBE": 0.91, "range": "1.58 eV, 232% of their mean size (0.13 eV without RPBE)", "signs": "differ, but only by RPBE's"}, "reaction_energy_eV": {"rev-vdW-DF2": 0.32, "r²SCAN+rVV10": 0.38, "optB88-vdW": 0.39, "RPBE": 0.55, "range": "0.23 eV, 56% of their mean size (0.07 eV without RPBE)", "signs": "agree"}, "rates": {"about": "By transition-state theory, at kT/h over the highest in free energy of the top and the two sides, with no tunnelling, diffusion or count of equivalent paths. Where two fragments meet, a constant is per site, and is to be multiplied by both coverages. The adsorbate's atoms vibrate harmonically on a rigid slab, with imaginary modes and those under 50 cm⁻¹ raised to that, which understates the entropy of what is loosely bound.", "°C": [200, 300, 400], "forward": {"rev-vdW-DF2_zero_point_change_to_the_top_eV": -0.16, "rev-vdW-DF2_prefactor_over_the_top_at_300_°C_per_s": "2.5e+12", "log10_rate_constant_per_s": {"rev-vdW-DF2": [8.1, 8.9, 9.5], "r²SCAN+rVV10": [7.2, 8.1, 8.8], "optB88-vdW": [7.2, 8.2, 8.8], "RPBE": [5.9, 7.0, 7.9], "range": [2.2, 1.9, 1.6], "range_without_RPBE": [0.9, 0.8, 0.7]}}, "backward": {"rev-vdW-DF2_zero_point_change_to_the_top_eV": -0.01, "rev-vdW-DF2_prefactor_over_the_top_at_300_°C_per_s": "4.1e+12", "log10_rate_constant_per_s": {"rev-vdW-DF2": [10.2, 10.7, 11.0], "r²SCAN+rVV10": [10.0, 10.5, 10.8], "optB88-vdW": [10.1, 10.5, 10.9], "RPBE": [10.4, 10.8, 11.1], "range": [0.4, 0.3, 0.3], "range_without_RPBE": [0.2, 0.2, 0.2]}}, "from_the_gas": {"about": "Of an ideal gas that is trapped at every collision, and then either leaves or takes this step, on 15 sites a nm².", "collisions_per_site_and_s_at_10_Pa": [9000.0, 8200.0, 7600.0], "log10_chance_per_collision": {"rev-vdW-DF2": [0.0, 0.0, -0.2], "r²SCAN+rVV10": [0.0, -0.1, -0.3], "optB88-vdW": [0.0, -0.2, -0.7], "RPBE": [-14.2, -12.6, -11.5], "range": [14.2, 12.6, 11.3], "range_without_RPBE": [0.0, 0.2, 0.5]}}}, "in_rev-vdW-DF2": {"apart": {"chd*": "C to 2 Ti; C to 1 Ti (×2); C to 1 Si", "cyclo[CH2CHCHCHCHCH]*": "C to 1 Ti (×3); C to 1 Si; C to 1 Si and 1 Ti", "H*": "H to 1 Si and 2 Ti"}, "along_the_path": {"before": {"eV_against_the_top_on_the_structures_mesh": -0.57, "parting_C7–H8_Å": 1.11, "bonded": "C to 2 Ti; C to 1 Ti (×2); C to 1 Si"}, "top": {"eV_against_the_top_on_the_structures_mesh": 0.0, "parting_C7–H8_Å": 1.73, "bonded": "C to 2 Ti; C to 1 Ti (×3); H to 2 Ti; C to 1 Si"}, "after": {"eV_against_the_top_on_the_structures_mesh": -0.06, "parting_C7–H8_Å": 2.17, "bonded": "C to 2 Ti; H to 1 Ti; C to 1 Ti (×3); H to 1 Si and 2 Ti; C to 1 Si"}}, "at_the_top": {"bonds_to_the_slab_Å": {"C1–Ti(s)": [2.42, 2.54], "C3–Ti(s)": [2.33], "C5–Ti(s)": [2.35], "C7–Ti(s)": [2.55], "H8–Ti(s)": [1.89, 2.05], "C13–Si(s)": [1.93]}, "own_bonds_Å": {"C1–C3": 1.43, "C3–C5": 1.41, "C5–C7": 1.42, "C7–C10": 1.52, "C1–C13": 1.52, "C10–C13": 1.53}, "bader_charge_e": -1.46, "bader_charges_e": {"C1": -0.33, "C3": -0.15, "C5": -0.14, "C7": -0.11, "C10": 0.05, "C13": -0.57}, "work_function_eV": {"clean": 4.59, "with_it": 3.99}, "d_band_centre_of_the_bonded_atoms_when_clean_eV": 1.07, "largest_move_of_a_slab_atom_Å": 0.35, "wavenumbers_cm-1": "693i 110 122 132 251 285 301 387 483 529 575 603 759 780 798 823 856 881 925 954 967 1025 1041 1047 1083 1101 1165 1195 1259 1294 1322 1340 1406 1425 1441 2765 2901 2948 2950 3059 3081 3099", "structure_Å": "C1 0.00 0.00 1.43; H2 0.79 -0.78 1.36; C3 -1.27 -0.49 1.88; H4 -1.46 -1.56 1.92; C5 -2.28 0.44 2.21; H6 -3.28 0.11 2.48; C7 -1.91 1.82 2.21; H8 -1.47 2.41 0.65; H9 -2.70 2.55 2.40; C10 -0.51 2.13 2.71; H11 -0.44 1.81 3.77; H12 -0.32 3.22 2.68; C13 0.50 1.38 1.85; H14 1.50 1.34 2.30; Ti(s) 1.04 -0.62 -0.80; Ti(s) -1.77 0.70 -0.07; Ti(s) -1.24 3.83 -0.81; Si(s) 0.51 2.17 0.09"}}, "notes": ["In RPBE the reactant lies above the free molecule at this structure, so that method's rates here mean little.", "No barrier was sought between the gas and its adsorbed state."], "run_times": ["a search for a fragment's poses with the learned potential PET-MAD (78 atoms): 847 s on 16 vCPUs (Intel Xeon).", "a search for a step's saddles with the learned potential PET-MAD (78 atoms): 509 s on 16 vCPUs (AMD EPYC).", "rev-vdW-DF2 search for a saddle and its ends in our DFT code, with the learned potential PET-MAD choosing the steps (78 atoms): 562 s on 16 vCPUs (Intel Xeon).", "rev-vdW-DF2 relaxation of a slab in our DFT code (64 atoms): 52 s on 16 vCPUs (Intel Xeon).", "rev-vdW-DF2 single point on a slab in our DFT code, with a search for lower electronic states, 3 runs (64 to 78 atoms): 60 to 259 s each on 16 vCPUs (AMD EPYC, Intel Xeon).", "r²SCAN+rVV10 single point on a slab in our DFT code, with a search for lower electronic states, 2 runs (64 to 78 atoms): 151 to 346 s each on 16 vCPUs (AMD EPYC, Intel Xeon).", "optB88-vdW single point on a slab in our DFT code, with a search for lower electronic states, 2 runs (64 to 78 atoms): 47 to 72 s each on 16 vCPUs (AMD EPYC, Intel Xeon).", "RPBE single point on a slab in our DFT code, with a search for lower electronic states, 2 runs (64 to 78 atoms): 32 to 39 s each on 16 vCPUs (Intel Xeon).", "searches for saddles and their ends with a learned potential, and not DFT (78 atoms): 13 s on one shared H100.", "rev-vdW-DF2 force constants of an adsorbate by finite differences in our DFT code, 3 runs (78 atoms): 583 to 845 s each on 16 vCPUs (Intel Xeon)."]}